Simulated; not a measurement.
{"series": "Si in place of Co at the interfaces of CoSi2 (fluorite)", "what_changes": "the other material or the faces that meet", "about": "These values are gathered from the members' own records, and the series may have further members that aren't given here. A pair of members is compared in the methods that have both. The methods disagree on it if two put it in opposite orders, each by more than any stated margin, and it's otherwise too close to tell if one is within that margin. Signs are counted likewise. A percentage is null where the mean size is within the margin. Agreement between methods doesn't show that they're right.", "quantities": [{"quantity": "segregation energy, in eV: the guest's lowest form at the interface less its lowest in the bulk, so negative where it's bound"}, {"quantity": "change in the ideal work of separation, in eV for each guest, when the interface is parted into two free faces, with the guest on the face of the wire", "methods_and_checks": [{"for": ["coincidence interface of Si-terminated CoSi2(111) with two sheets of graphene"], "about": "r²SCAN+rVV10 relaxations, from a learned potential's search, with the other methods as single points on those structures, scaled to their own lattices. They're at 0 K, with one guest in a small periodic cell. A guest is kept to its named sort of site, in the bulk too, though it may prefer another. In our tests on 6 cases at interfaces, twice the area moved the lowest segregation energy by 0.04 eV on average (8% of the mean size, and at most 0.11 eV), and the change in the work of separation by 0.07 eV on average (8% of the mean size, and at most 0.18 eV). Harder searches on other potentials found a form over 0.05 eV lower, in the bulk or at the interface, in none of 20 random cases, and on the faces in 4 of 20. None of those tests had a compound wire or SiO2. This sort missed its lab check, of the sign of a guest's effect on adhesion. With the guest in the lowest form that counted on either face, r²SCAN (in some cases r²SCAN+rVV10) had the right sign in 12 of 13 cases where it lowers a measured adhesion, and in 6 of 11 where it raises one (3 of 11 before we found values on oxides' faces unsound, and stopped counting them). With the guest kept on the wire's face those were 9 of 13 and 9 of 11. Most of the measurements are loose, and a bare face can be far more reactive than a real one."}, {"for": ["coincidence interface of Si-terminated CoSi2(111) with Si-terminated 3C-SiC(111)", "coincidence interface of Si-terminated CoSi2(111) with β-Si3N4(0001)", "coincidence interface of Si-terminated CoSi2(111) with N-terminated WC-type TaN(0001)", "coincidence interface of Si-terminated CoSi2(111) with N-terminated wurtzite AlN(000-1)", "coincidence interface of Si-terminated CoSi2(111) with Ru(0001)", "coincidence interface of Si-terminated CoSi2(111) with Ta-terminated WC-type TaN(0001)", "coincidence interface of Si-terminated CoSi2(111) with bcc Ta(110)", "coincidence interface of Si-terminated CoSi2(111) with Ti(0001)"], "about": "r²SCAN relaxations, from a learned potential's search, with the other methods as single points on those structures, scaled to their own lattices. They're at 0 K, with one guest in a small periodic cell. A guest is kept to its named sort of site, in the bulk too, though it may prefer another. In our tests on 6 cases at interfaces, twice the area moved the lowest segregation energy by 0.04 eV on average (8% of the mean size, and at most 0.11 eV), and the change in the work of separation by 0.07 eV on average (8% of the mean size, and at most 0.18 eV). Harder searches on other potentials found a form over 0.05 eV lower, in the bulk or at the interface, in none of 20 random cases, and on the faces in 4 of 20. None of those tests had a compound wire or SiO2. This sort missed its lab check, of the sign of a guest's effect on adhesion. With the guest in the lowest form that counted on either face, r²SCAN (in some cases r²SCAN+rVV10) had the right sign in 12 of 13 cases where it lowers a measured adhesion, and in 6 of 11 where it raises one (3 of 11 before we found values on oxides' faces unsound, and stopped counting them). With the guest kept on the wire's face those were 9 of 13 and 9 of 11. Most of the measurements are loose, and a bare face can be far more reactive than a real one."}], "members": [{"member": "coincidence interface of Si-terminated CoSi2(111) with two sheets of graphene", "r²SCAN+rVV10": -0.01, "rev-vdW-DF2": 0.03, "RPBE+D4": 0.06}, {"member": "coincidence interface of Si-terminated CoSi2(111) with Si-terminated 3C-SiC(111)", "note": "In r²SCAN, PBEsol and RPBE, on the faces, the cell without the guest is magnetic, and the guest can change its moments.", "r²SCAN": -1.49, "PBEsol": -1.38, "RPBE": -1.28}, {"member": "coincidence interface of Si-terminated CoSi2(111) with β-Si3N4(0001)", "note": "This cell is only 7.5 Å wide, so its energies depend on the coverage. So its faces are metastable, and the value of a guest that disturbs them is unsure by up to about 0.8 eV. ", "r²SCAN": -0.34, "PBEsol": -0.34, "RPBE": -0.32}, {"member": "coincidence interface of Si-terminated CoSi2(111) with N-terminated WC-type TaN(0001)", "note": "The clean CoSi2 parts more easily within itself, so this isn't where the joint would break, and its own atoms may also gain by staying on the other face. So its faces are metastable, and the value of a guest that disturbs them is unsure by up to about 1.6 eV.", "r²SCAN": -0.43, "PBEsol": -0.26, "RPBE": -0.27}, {"member": "coincidence interface of Si-terminated CoSi2(111) with N-terminated wurtzite AlN(000-1)", "note": "In r²SCAN, PBEsol and RPBE, on the faces, the cell without the guest is magnetic, and the guest can change its moments. The clean CoSi2 parts more easily within itself, so this isn't where the joint would break, and its own atoms may also gain by staying on the other face. ", "r²SCAN": -0.75, "PBEsol": -0.78, "RPBE": -0.56}, {"member": "coincidence interface of Si-terminated CoSi2(111) with Ru(0001)", "note": "The clean CoSi2 parts more easily within itself, so this isn't where the joint would break, and its own atoms may also gain by staying on the other face.", "r²SCAN": -0.48, "PBEsol": -0.25, "RPBE": -0.29}, {"member": "coincidence interface of Si-terminated CoSi2(111) with Ta-terminated WC-type TaN(0001)", "note": "The clean CoSi2 parts more easily within itself, so this isn't where the joint would break, and its own atoms may also gain by staying on the other face.", "r²SCAN": -1.06, "PBEsol": -0.82, "RPBE": -0.78}, {"member": "coincidence interface of Si-terminated CoSi2(111) with bcc Ta(110)", "note": "The clean CoSi2 parts more easily within itself, so this isn't where the joint would break, and its own atoms may also gain by staying on the other face.", "r²SCAN": -1.47, "PBEsol": -1.19, "RPBE": -1.19}, {"member": "coincidence interface of Si-terminated CoSi2(111) with Ti(0001)", "note": "In r²SCAN, at the interface, the cell without the guest is magnetic, which may be an artefact. In r²SCAN, PBEsol and RPBE, on the faces, the cell without the guest is magnetic, and the guest can change its moments. The clean CoSi2 parts more easily within itself, so this isn't where the joint would break, and its own atoms may also gain by staying on the other face. In its form on the Ti the guest has taken the site of a Ti atom and pushed others inwards, so it lies well below an adatom.", "r²SCAN": -1.29, "PBEsol": -1.01, "RPBE": -1.03}], "agreement": {"margin": 0.05, "all methods": {"on_each_member's_sign": {"agree": 8, "disagree": 0, "too_close_to_tell": 1}, "on_each_pair's_order": {"agree": 23, "disagree": 2, "too_close_to_tell": 3}}, "PBEsol against r²SCAN": {"on_each_member's_sign": {"agree": 8, "disagree": 0}, "on_each_pair's_order": {"agree": 23, "disagree": 2, "too_close_to_tell": 3}, "mean_difference": 0.16, "mean_absolute_difference_as_percent_of_the_mean_size": 18.3, "mean_absolute_difference_in_changes_between_members_as_percent_of_their_mean_size": 25.1}, "RPBE against r²SCAN": {"on_each_member's_sign": {"agree": 8, "disagree": 0}, "on_each_pair's_order": {"agree": 24, "disagree": 0, "too_close_to_tell": 4}, "mean_difference": 0.199, "mean_absolute_difference_as_percent_of_the_mean_size": 21.8, "mean_absolute_difference_in_changes_between_members_as_percent_of_their_mean_size": 16.6}}}, {"quantity": "change in the ideal work of separation, in eV for each guest, when the interface is parted into two free faces, with the guest on the face of the other material", "methods_and_checks": ["r²SCAN relaxations, from a learned potential's search, with the other methods as single points on those structures, scaled to their own lattices. They're at 0 K, with one guest in a small periodic cell. A guest is kept to its named sort of site, in the bulk too, though it may prefer another. In our tests on 6 cases at interfaces, twice the area moved the lowest segregation energy by 0.04 eV on average (8% of the mean size, and at most 0.11 eV), and the change in the work of separation by 0.07 eV on average (8% of the mean size, and at most 0.18 eV). Harder searches on other potentials found a form over 0.05 eV lower, in the bulk or at the interface, in none of 20 random cases, and on the faces in 4 of 20. None of those tests had a compound wire or SiO2. This sort missed its lab check, of the sign of a guest's effect on adhesion. With the guest in the lowest form that counted on either face, r²SCAN (in some cases r²SCAN+rVV10) had the right sign in 12 of 13 cases where it lowers a measured adhesion, and in 6 of 11 where it raises one (3 of 11 before we found values on oxides' faces unsound, and stopped counting them). With the guest kept on the wire's face those were 9 of 13 and 9 of 11. Most of the measurements are loose, and a bare face can be far more reactive than a real one."], "members": [{"member": "coincidence interface of Si-terminated CoSi2(111) with N-terminated WC-type TaN(0001)", "note": "The clean CoSi2 parts more easily within itself, so this isn't where the joint would break, and its own atoms may also gain by staying on the other face. So its faces are metastable, and the value of a guest that disturbs them is unsure by up to about 1.6 eV.", "r²SCAN": -1.37, "PBEsol": -1.16, "RPBE": -0.85}, {"member": "coincidence interface of Si-terminated CoSi2(111) with N-terminated wurtzite AlN(000-1)", "note": "In r²SCAN, PBEsol and RPBE, on the faces, the cell without the guest is magnetic, and the guest can change its moments. The clean CoSi2 parts more easily within itself, so this isn't where the joint would break, and its own atoms may also gain by staying on the other face. ", "r²SCAN": -3.3, "PBEsol": -3.97, "RPBE": -3.11}, {"member": "coincidence interface of Si-terminated CoSi2(111) with Ru(0001)", "note": "The clean CoSi2 parts more easily within itself, so this isn't where the joint would break, and its own atoms may also gain by staying on the other face.", "r²SCAN": -0.49, "PBEsol": -0.22, "RPBE": -0.27}, {"member": "coincidence interface of Si-terminated CoSi2(111) with Ta-terminated WC-type TaN(0001)", "note": "The clean CoSi2 parts more easily within itself, so this isn't where the joint would break, and its own atoms may also gain by staying on the other face.", "r²SCAN": -0.58, "PBEsol": -0.16, "RPBE": -0.4}, {"member": "coincidence interface of Si-terminated CoSi2(111) with bcc Ta(110)", "note": "The clean CoSi2 parts more easily within itself, so this isn't where the joint would break, and its own atoms may also gain by staying on the other face.", "r²SCAN": -1.03, "PBEsol": -0.51, "RPBE": -0.75}, {"member": "coincidence interface of Si-terminated CoSi2(111) with Ti(0001)", "note": "In r²SCAN, at the interface, the cell without the guest is magnetic, which may be an artefact. In r²SCAN, PBEsol and RPBE, on the faces, the cell without the guest is magnetic, and the guest can change its moments. The clean CoSi2 parts more easily within itself, so this isn't where the joint would break, and its own atoms may also gain by staying on the other face. In its form on the Ti the guest has taken the site of a Ti atom and pushed others inwards, so it lies well below an adatom.", "r²SCAN": -2.32, "PBEsol": -2.04, "RPBE": -1.78}], "agreement": {"margin": 0.05, "all methods": {"on_each_member's_sign": {"agree": 6, "disagree": 0}, "on_each_pair's_order": {"agree": 14, "disagree": 1}}, "PBEsol against r²SCAN": {"on_each_member's_sign": {"agree": 6, "disagree": 0}, "on_each_pair's_order": {"agree": 14, "disagree": 1}, "mean_difference": 0.172, "mean_absolute_difference_as_percent_of_the_mean_size": 26.1, "mean_absolute_difference_in_changes_between_members_as_percent_of_their_mean_size": 33.6}, "RPBE against r²SCAN": {"on_each_member's_sign": {"agree": 6, "disagree": 0}, "on_each_pair's_order": {"agree": 15, "disagree": 0}, "mean_difference": 0.322, "mean_absolute_difference_as_percent_of_the_mean_size": 21.2, "mean_absolute_difference_in_changes_between_members_as_percent_of_their_mean_size": 14.5}}}]}